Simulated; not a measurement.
{"property": "core-level binding energies and their shifts (XPS)", "surface": "bare W(110)", "species": "Mo(C6H6)2 (bis(benzene)molybdenum), adsorbed whole. Its Mo is bonded to 4 W of the surface; 5 of its C are each bonded to 1 W of the surface; 2 of its C are each bonded to 3 W of the surface; 1 of its C is bonded to 2 W of the surface; 1 of its H is bonded to 1 W of the surface. Within the adsorbate 5 Mo–C bonds opened.", "structure_from": "r²SCAN+rVV10 in our DFT code relaxed it, after a search with a learned potential. It's the lowest structure found in which the adsorbate stays whole, and its reactions, which may lead lower, weren't searched for. In that functional it lies at -5.24 eV from the clean slab and the free adsorbate.", "series": ["Core levels after adsorption of compounds of Mo on bare W(110), changing the ligands", "Core levels after adsorption of Mo(C6H6)2 on the close-packed faces of bare metals, changing the metal", "Core levels after adsorption of Mo(C6H6)2 on the metals, nitrides and oxides that meet in selective deposition, changing the surface"], "slab": "The slab was cut from the bulk crystal, with 4 atomic layers. The lowest 2 are held at the bulk's places. Here its cell has 64 W, Mo, 12 C and 12 H in all, on 1.13 nm², which makes 0.88 of the added species per nm².", "definition": "A binding energy is the energy that takes one electron out of that atom's core shell, with the other electrons relaxed and the nuclei held, as in the main line of an X-ray photoelectron spectrum (XPS). It counts from the Fermi level. For a shift from a gas, the clean face's work function is added. A shift is this line less the other, so that a positive one is a higher binding energy. Its initial-state part is the change in the depth of the shell's Kohn–Sham level without a hole, and its final-state part is the rest, which is negative where the hole is better screened. Satellites, multiplets and vibrations are left out.", "method": "Plane-wave PAW DFT in VASP 6.6.1, in r²SCAN, RPBE and PBEsol, all on that one structure, with a cutoff of 450 eV, real-space projectors, Gaussian smearing of 0.15 eV, a Γ-centred 3×3 mesh, and the Coulomb kernel cut off across the vacuum. The PAW files are W_sv_GW, Mo_sv, C and H. Each energy is the difference of two self-consistent total energies, with and without the hole (ΔSCF). The hole is spherical and has no spin, and the rest of the core is frozen. The runs have no spin. The electron goes to the Fermi level. Our own classical correction, for a charge and its mirror image with the calculated dipole, takes out the repulsion of the hole's periodic images. Charges are Bader's, from critic2, and count the hole's own. They're only a rough guide to a shift, since a hole makes its atom's basin swell, and the border between two atoms of one element moves easily. So a species' gain of Bader electrons overstates what the hole draws from the slab, most of all where its atom is bonded to the surface. A bond here is a distance within about 0.4 Å of the sum of two covalent radii.", "scale": "The calculation gives only differences, so each functional is made to match one measured line of each element, which no shift depends on: Mo 3d5/2 at 227.9 eV from the Fermi level in molybdenum (as given by the X-Ray Data Booklet); C 1s at 290.84 eV in CH4 gas (as given by Wang and Chong, 2025); W 4f7/2 at 31.4 eV from the Fermi level in tungsten (as given by the X-Ray Data Booklet).", "known_errors": "Our lab check was on faces of metals, clean and with atoms or small molecules. r²SCAN missed 19 measured shifts of the substrate's own top atoms by 0.07 eV on average, or 20% of their mean size (RPBE by 0.06 eV and PBEsol by 0.06 eV), and by 0.1 at most, and had the right sign in 15 of the 15 of 0.2 eV or more. It missed 34 binding energies by 0.20 eV on average, or 0.05% (RPBE by 0.26 eV and PBEsol by 0.27 eV), and by 0.7 at most. In a change of those from one species or surface to another it missed by 0.29 eV, or 23% of the changes' mean size. That met our own marks. It had no case like this one, with such a species on this sort of substrate, so these values' errors may be larger. A transition metal's own line in a compound is less sure: r²SCAN missed 6 measured shifts of Ti, Cr, Fe and Co between gases by 0.45 eV on average, or 18% (HSE06 by 0.30 eV). The scale of Mo is set in a metallic crystal, and carries over to other materials less well. On such scales r²SCAN's binding energies of gases were off from measurements by -0.1 to +0.1 eV for Sn, -1.2 to -0.3 eV for Ti, -1.1 to -0.3 eV for Cr, +0.3 to +0.4 eV for Fe and +0.2 to +0.9 eV for Co (at most 0.3%), and no other element was tested. A distance between such a line and another element's has that error too, and shifts between like compounds should be surer. On the molecules by which we chose the PAW files, r²SCAN's shifts differed on average from those of all-electron PySCF, whose whole core relaxes, by 0.17 eV for Mo (3%; 4 molecules; 0.04 eV in the final-state part alone), 0.05 eV for C (1%; 10 molecules; 0.03 eV in the final-state part alone) and 0.07 eV for W (1%; 4 molecules; 0.03 eV in the final-state part alone). In tests on Al, Cu or Ru, a line moved by 0.02 eV on average and 0.07 at most with the holes twice as far apart, at the same coverage (6 holes, in PBEsol); by 0.01 eV on average and 0.02 at most with a finer k-mesh (6 holes, in PBEsol); by 0.04 eV on average and 0.14 at most with a cutoff of 600 eV and exact projectors (6 holes, in r²SCAN). At the top of a tall species the holes' distance moved one by 0.11 eV. No thicker slab of a metal was tested. No shift of a surface species from a free molecule was checked against measurements, and such a one also has the error of the face's vacuum level. The lines are for this coverage, and include the field of the species in the other cells. In three PBEsol tests outside metals, a quarter of the coverage moved a line by 0.14 to 0.37 eV, or 14 to 27% of the species' change to the vacuum level. A line also depends on its structure: bonds 0.02 Å shorter moved one molecule's Hf 4f by 0.22 eV.", "doubts_on_the_structure": ["It counts as whole, but has 5 Mo–C bonds stretched by over 18%, and so has gone part of the way to a reaction."], "not_calculated": "The lines of 1 further sort of atom in or beside the species.", "substrate": {"about": "Its own lines are of a hole in a supercell of 64 atoms of the bulk crystal, at the slab's calculated lattice. The scales' crystals have lattices of their own, so even a pure metal's line can differ a little from the one that sets its scale.", "binding_energy_eV": {"W 4f7/2": {"r²SCAN": 31.39, "RPBE": 31.39, "PBEsol": 31.39}}, "clean_face's_work_function_eV": {"r²SCAN": 4.92, "RPBE": 4.68, "PBEsol": 4.92}, "work_function_with_the_species_in_r²SCAN_eV": 3.54}, "lines": [{"line": "Mo 3d5/2", "atom": "Mo1", "which_is": "Mo in Mo(C6H6)2, bonded to 6 C, and to 4 W of the surface", "atoms_like_it_with_itself": 1, "bond_lengths_ang": {"C": [2.11, 2.25, 2.26, 2.32, 2.32, 2.36], "surface W": [2.55, 2.65, 2.88, 2.97]}, "height_over_the_clean_face's_outermost_heavy_atom_ang": 2.1, "binding_energy_eV": {"r²SCAN": 227.55, "RPBE": 227.55, "PBEsol": 227.54}, "shifts": [{"from": "free Mo(C6H6)2's Mo bonded to 12 C", "eV": {"r²SCAN": 0.04, "RPBE": -0.22, "PBEsol": -0.11}, "initial-state_part_in_r²SCAN_eV": 2.8, "final-state_part_in_r²SCAN_eV": -2.76}], "in_r²SCAN": {"bader_charge_without_and_with_the_hole_e": [0.82, 0.37], "species'_gain_of_bader_electrons_with_the_hole": 1.17, "correction_for_the_hole's_images_already_included_eV": 0.0}}, {"line": "C 1s", "atom": "C2", "which_is": "C in Mo(C6H6)2, bonded to H and 2 C, and to 2 W of the surface", "atoms_like_it_with_itself": 1, "bond_lengths_ang": {"H": [1.12], "C": [1.5, 1.52], "surface W": [2.38, 2.47]}, "height_over_the_clean_face's_outermost_heavy_atom_ang": 1.8, "binding_energy_eV": {"r²SCAN": 284.66, "RPBE": 284.71, "PBEsol": 284.83}, "shifts": [{"from": "free Mo(C6H6)2's C bonded to H, 2 C and Mo", "eV": {"r²SCAN": -0.38, "RPBE": -0.49, "PBEsol": -0.33}, "initial-state_part_in_r²SCAN_eV": 2.14, "final-state_part_in_r²SCAN_eV": -2.52}], "in_r²SCAN": {"bader_charge_without_and_with_the_hole_e": [-0.42, -1.18], "species'_gain_of_bader_electrons_with_the_hole": 0.84, "correction_for_the_hole's_images_already_included_eV": 0.0}}, {"line": "C 1s", "atom": "C3", "which_is": "C in Mo(C6H6)2, bonded to H and 2 C, and to 3 W of the surface", "atoms_like_it_with_itself": 2, "bond_lengths_ang": {"H": [1.11], "C": [1.5, 1.52], "surface W": [2.41, 2.49, 2.5]}, "height_over_the_clean_face's_outermost_heavy_atom_ang": 1.9, "binding_energy_eV": {"r²SCAN": 284.57, "RPBE": 284.62, "PBEsol": 284.74}, "shifts": [{"from": "free Mo(C6H6)2's C bonded to H, 2 C and Mo", "eV": {"r²SCAN": -0.46, "RPBE": -0.58, "PBEsol": -0.42}, "initial-state_part_in_r²SCAN_eV": 2.02, "final-state_part_in_r²SCAN_eV": -2.48}], "in_r²SCAN": {"bader_charge_without_and_with_the_hole_e": [-0.43, -1.17], "species'_gain_of_bader_electrons_with_the_hole": 0.84, "range_of_the_like_atoms'_initial-state_shifts_from_this_one_eV": [0.0, 0.08], "correction_for_the_hole's_images_already_included_eV": 0.0}}, {"line": "C 1s", "atom": "C4", "which_is": "C in Mo(C6H6)2, bonded to H and 2 C, and to W of the surface", "atoms_like_it_with_itself": 1, "bond_lengths_ang": {"H": [1.09], "C": [1.5, 1.51], "surface W": [2.14]}, "height_over_the_clean_face's_outermost_heavy_atom_ang": 2.2, "binding_energy_eV": {"r²SCAN": 283.51, "RPBE": 283.57, "PBEsol": 283.69}, "shifts": [{"from": "free Mo(C6H6)2's C bonded to H, 2 C and Mo", "eV": {"r²SCAN": -1.52, "RPBE": -1.63, "PBEsol": -1.47}, "initial-state_part_in_r²SCAN_eV": 0.76, "final-state_part_in_r²SCAN_eV": -2.28}], "in_r²SCAN": {"bader_charge_without_and_with_the_hole_e": [-0.27, -1.16], "species'_gain_of_bader_electrons_with_the_hole": 0.87, "correction_for_the_hole's_images_already_included_eV": 0.0}}, {"line": "C 1s", "atom": "C5", "which_is": "C in Mo(C6H6)2, bonded to H and 2 C, and to W of the surface", "atoms_like_it_with_itself": 2, "bond_lengths_ang": {"H": [1.09], "C": [1.49, 1.5], "surface W": [2.08]}, "height_over_the_clean_face's_outermost_heavy_atom_ang": 2.0, "binding_energy_eV": {"r²SCAN": 283.78, "RPBE": 283.83, "PBEsol": 283.95}, "shifts": [{"from": "free Mo(C6H6)2's C bonded to H, 2 C and Mo", "eV": {"r²SCAN": -1.25, "RPBE": -1.37, "PBEsol": -1.21}, "initial-state_part_in_r²SCAN_eV": 1.22, "final-state_part_in_r²SCAN_eV": -2.47}], "in_r²SCAN": {"bader_charge_without_and_with_the_hole_e": [-0.24, -1.16], "species'_gain_of_bader_electrons_with_the_hole": 0.89, "range_of_the_like_atoms'_initial-state_shifts_from_this_one_eV": [0.0, 0.35], "correction_for_the_hole's_images_already_included_eV": 0.0}}, {"line": "C 1s", "atom": "C6", "which_is": "C in Mo(C6H6)2, bonded to H, 2 C and Mo, and to W of the surface", "atoms_like_it_with_itself": 2, "bond_lengths_ang": {"H": [1.09], "C": [1.45, 1.51], "Mo": [2.32], "surface W": [2.52]}, "height_over_the_clean_face's_outermost_heavy_atom_ang": 2.6, "binding_energy_eV": {"r²SCAN": 284.36, "RPBE": 284.39, "PBEsol": 284.51}, "shifts": [{"from": "free Mo(C6H6)2's C bonded to H, 2 C and Mo", "eV": {"r²SCAN": -0.67, "RPBE": -0.81, "PBEsol": -0.65}, "initial-state_part_in_r²SCAN_eV": 1.65, "final-state_part_in_r²SCAN_eV": -2.32}], "in_r²SCAN": {"bader_charge_without_and_with_the_hole_e": [-0.31, -1.17], "species'_gain_of_bader_electrons_with_the_hole": 0.9, "correction_for_the_hole's_images_already_included_eV": 0.0}}, {"line": "C 1s", "atom": "C7", "which_is": "C in Mo(C6H6)2, bonded to H, 2 C and Mo", "atoms_like_it_with_itself": 4, "bond_lengths_ang": {"H": [1.09], "C": [1.45, 1.51], "Mo": [2.36]}, "height_over_the_clean_face's_outermost_heavy_atom_ang": 2.7, "binding_energy_eV": {"r²SCAN": 283.91, "RPBE": 283.96, "PBEsol": 284.07}, "shifts": [{"from": "free Mo(C6H6)2's C bonded to H, 2 C and Mo", "eV": {"r²SCAN": -1.12, "RPBE": -1.24, "PBEsol": -1.09}, "initial-state_part_in_r²SCAN_eV": 1.22, "final-state_part_in_r²SCAN_eV": -2.34}], "in_r²SCAN": {"bader_charge_without_and_with_the_hole_e": [-0.27, -1.19], "species'_gain_of_bader_electrons_with_the_hole": 0.84, "range_of_the_like_atoms'_initial-state_shifts_from_this_one_eV": [-0.08, 0.41], "correction_for_the_hole's_images_already_included_eV": -0.01}}, {"line": "W 4f7/2", "atom": "W8", "which_is": "surface W bonded to 10 W, and to 2 C and Mo of the species", "atoms_like_it_with_itself": 3, "bond_lengths_ang": {"W": "2.74 to 3.24", "species C": [2.34, 2.49], "species Mo": [2.88]}, "height_over_the_clean_face's_outermost_heavy_atom_ang": 0.1, "binding_energy_eV": {"r²SCAN": 31.46, "RPBE": 31.45, "PBEsol": 31.45}, "shifts": [{"from": "the substrate's own line", "eV": {"r²SCAN": 0.07, "RPBE": 0.06, "PBEsol": 0.06}, "initial-state_part_in_r²SCAN_eV": 0.22, "final-state_part_in_r²SCAN_eV": -0.15}], "in_r²SCAN": {"bader_charge_without_and_with_the_hole_e": [0.3, -0.29], "range_of_the_like_atoms'_initial-state_shifts_from_this_one_eV": [-0.04, 0.02], "correction_for_the_hole's_images_already_included_eV": 0.0}}, {"line": "W 4f7/2", "atom": "W9", "which_is": "surface W bonded to H and 10 W, and to C of the species", "atoms_like_it_with_itself": 1, "bond_lengths_ang": {"H": [2.16], "W": "2.64 to 3.22", "species C": [2.38]}, "height_over_the_clean_face's_outermost_heavy_atom_ang": 0.0, "binding_energy_eV": {"r²SCAN": 31.13, "RPBE": 31.15, "PBEsol": 31.15}, "shifts": [{"from": "the substrate's own line", "eV": {"r²SCAN": -0.26, "RPBE": -0.24, "PBEsol": -0.24}, "initial-state_part_in_r²SCAN_eV": -0.13, "final-state_part_in_r²SCAN_eV": -0.13}], "in_r²SCAN": {"bader_charge_without_and_with_the_hole_e": [0.15, -0.44], "correction_for_the_hole's_images_already_included_eV": 0.0}}, {"line": "W 4f7/2", "atom": "W10", "which_is": "surface W bonded to 10 W, and to 2 C of the species", "atoms_like_it_with_itself": 2, "bond_lengths_ang": {"W": "2.67 to 3.20", "species C": [2.08, 2.28]}, "height_over_the_clean_face's_outermost_heavy_atom_ang": 0.0, "binding_energy_eV": {"r²SCAN": 31.12, "RPBE": 31.13, "PBEsol": 31.12}, "shifts": [{"from": "the substrate's own line", "eV": {"r²SCAN": -0.28, "RPBE": -0.26, "PBEsol": -0.27}, "initial-state_part_in_r²SCAN_eV": -0.23, "final-state_part_in_r²SCAN_eV": -0.05}], "in_r²SCAN": {"bader_charge_without_and_with_the_hole_e": [0.4, -0.2], "range_of_the_like_atoms'_initial-state_shifts_from_this_one_eV": [0.0, 0.12], "correction_for_the_hole's_images_already_included_eV": 0.0}}, {"line": "W 4f7/2", "atom": "W11", "which_is": "surface W bonded to 10 W, and to C of the species", "atoms_like_it_with_itself": 2, "bond_lengths_ang": {"W": "2.66 to 3.22", "species C": [2.41]}, "height_over_the_clean_face's_outermost_heavy_atom_ang": 0.0, "binding_energy_eV": {"r²SCAN": 31.23, "RPBE": 31.23, "PBEsol": 31.24}, "shifts": [{"from": "the substrate's own line", "eV": {"r²SCAN": -0.16, "RPBE": -0.16, "PBEsol": -0.15}, "initial-state_part_in_r²SCAN_eV": -0.04, "final-state_part_in_r²SCAN_eV": -0.12}], "in_r²SCAN": {"bader_charge_without_and_with_the_hole_e": [0.18, -0.4], "range_of_the_like_atoms'_initial-state_shifts_from_this_one_eV": [0.0, 0.09], "correction_for_the_hole's_images_already_included_eV": 0.0}}], "agreement_of_the_functionals": {"shifts_whose_sign_they_agree_on": 9, "shifts_whose_sign_they_disagree_on": 0, "other_shifts_within_0.1_eV_of_zero_in_one_or_more": 2, "their_mean_span": "0.12 eV, or 20% of the shifts' mean size"}, "clean_face's_top_atoms'_binding_energies_in_r²SCAN_eV": ["W bonded to 10 W, 0.0 Å deep: 31.16", "W bonded to 14 W, 2.2 Å deep: 31.40"], "structure": {"about": "In Å, with z along the outward normal. The atoms with lines are numbered, and the rest of the species and the slab's nearest atoms follow.", "cell_ang": [[10.951, 0.0, 0.0], [-3.65, 10.325, 0.0], [0.0, 0.0, 22.0]], "atoms": ["Mo1 0.00 0.00 0.00", "C2 3.59 -0.30 -0.24", "C3 -3.18 0.45 -0.20", "C4 -3.14 -1.01 0.12", "C5 3.98 1.14 -0.02", "C6 1.59 1.60 0.55", "C7 -1.78 -1.44 0.61", "W8 -1.64 1.35 -1.94", "W9 4.72 -1.28 -2.08", "W10 3.87 1.37 -2.08", "W11 -4.38 1.35 -2.08", "C -1.40 0.71 1.61", "C -1.27 -0.68 1.74", "C -1.96 1.19 0.36", "H -1.05 1.40 2.37", "H -0.81 -1.14 2.60", "H -1.64 -2.51 0.67", "H -3.95 -1.33 0.78", "H -4.11 0.96 0.13", "H -2.02 2.28 0.31", "C 2.82 2.07 -0.18", "C 1.68 0.32 1.23", "C 2.33 -0.74 0.48", "H 3.06 3.12 0.11", "H 1.09 2.40 1.10", "H 1.45 0.22 2.29", "H 2.41 -1.70 0.98", "H 4.44 -0.97 0.04", "H 4.72 1.36 0.74", "W -3.53 -1.28 -1.97", "W 2.90 3.94 -2.03", "W 1.96 -1.19 -1.88", "W 1.10 1.47 -1.91", "W -0.78 -1.36 -2.01", "W 3.78 -2.52 -4.22", "W -3.47 2.62 -4.23", "W 4.74 2.65 -4.26", "W -5.31 0.05 -4.23", "W 5.62 -3.82 -2.08", "W 2.87 0.05 -4.23", "W -5.27 3.92 -2.10", "W -2.56 3.95 -2.08", "W -0.72 2.63 -4.21", "W -2.56 0.05 -4.21", "W 6.53 -2.54 -4.26", "W 2.00 2.64 -4.23", "W 2.88 -3.80 -2.06", "W 0.16 0.06 -4.16", "W 0.15 3.98 -2.07", "W -6.24 6.47 -2.09", "W 0.16 -3.85 -2.06"]}, "run_times": ["the ground state of a slab in VASP, in PBEsol and then RPBE and then r²SCAN (89 atoms): 4,032 s on 16 vCPUs (Intel Xeon).", "a core hole of a slab in VASP, in PBEsol and then RPBE and then r²SCAN, 11 runs (89 atoms): 3,853 to 9,903 s each on 16 vCPUs (AMD EPYC, Intel Xeon)."]}